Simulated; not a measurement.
{"formula": "MnVBr4", "space_group": "P2/m", "property": "Bader charges", "method": {"name": "r²SCAN+U+rVV10 (U = 1.7 eV on Mn and 1 eV on V), with Bader's analysis of the density", "program": "our DFT code", "known_error": "In our tests on over 100 crystals, our DFT code's and VASP's mean charges of an element differed by 0.01 e in the median, and by about 0.3 e at most, in perchlorates, where our DFT code's match a calculation with all the electrons."}, "notes": ["A Bader charge is not an oxidation state: in a salt it's usually smaller, and in an alloy it also counts how the atoms share the space.", "Our own script averages the atoms' charges, and gives any maximum of the density on a bond between two like atoms of a non-metal or metalloid to those atoms.", "The remaining notes are on the crystal's structure and ground state.", "In our tests on five chlorides and bromides, the gap in r²SCAN with a U was up to 1.5 eV too narrow.", "r²SCAN+U+rVV10 can choose the wrong magnetic order, or give one to a crystal that really has none."], "caution": "The crystal's structure or ground state is in some doubt; see the notes after the results.", "values": {"mean_charges_e": {"Mn": 1.35, "V": 1.35, "Br": -0.67}, "mean_basin_volumes_Å3": {"Mn": 12.0, "V": 12.2, "Br": 33.2}}, "structure": {"cell": {"a": 6.608, "b": 3.819, "c": 6.23, "beta": 89.99}, "sites": [["Mn", "1a", 0, 0, 0], ["V", "1e", 0.5, 0.5, 0], ["Br", "2m", 0.3375, 0, 0.2406], ["Br", "2n", 0.1707, 0.5, 0.7563]], "relaxed_in": "r²SCAN+U+rVV10 (U = 1.7 eV on Mn and 1 eV on V)", "starting_structure": "a guess, made by putting other elements into another crystal's structure, and relaxing or resizing it with learned potentials"}, "ground_state": {"method": "r²SCAN+U+rVV10", "program": "our DFT code", "energy_above_hull_meV_per_atom": 0, "magnetic_order": "antiferromagnetic"}, "notes_on_the_results": {"notes": ["The remaining notes are on the crystal's structure and ground state.", "In its magnetic order, a distortion shifts atoms by up to 0.02 Å, which is averaged out in the structure that is given."]}, "run_times": {"this_property": ["Our DFT code, r²SCAN+U+rVV10 single point with Bader charges (24 atoms, 72 k-points, spin-polarised): 48 s on 16 vCPUs (AMD EPYC)."]}}